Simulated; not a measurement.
{"formula": "Fe3Al2Si4", "space_group": "Cmcm", "property": "relaxed structure and ground state", "method": {"name": "PBEsol", "program": "dft", "in_general": "The crystal is relaxed with density functional theory in a plane-wave PAW code, using PBEsol, a GGA functional, with spin. DFT starts from a learned potential's guess (PET-MAD or PET-OMat) where that lies near the starting structure, and from the starting structure too where the guess goes far. A few collinear magnetic orders are tried wherever a moment survives, and the relaxation keeps the starting symmetry unless such an order lowers it. All this is at 0 K, for perfectly ordered crystals, without zero-point energy, spin–orbit coupling, a Hubbard U or long-range dispersion forces."}, "structure": {"cell": {"a": 3.629, "b": 12.101, "c": 9.975}, "sites": [["Fe", "4c", 0, 0.147, 0.25], ["Fe", "8f", 0, 0.3498, 0.126], ["Al", "8f", 0, 0.4427, 0.6095], ["Si", "4c", 0, 0.7579, 0.25], ["Si", "4c", 0, 0.9537, 0.25], ["Si", "8f", 0, 0.1802, 0.013]], "relaxed_in": "PBEsol", "starting_structure": "a measured one from the Crystallography Open Database", "before_relaxation": {"space_group": "Cmcm", "cell": {"a": 3.669, "b": 12.385, "c": 10.147}, "sites": [["Fe", "4c", 0, 0.1472, 0.25], ["Fe", "8f", 0, 0.351, 0.1254], ["Al", "8f", 0, 0.4425, 0.6086], ["Si", "4c", 0, 0.7604, 0.25], ["Si", "4c", 0, 0.9552, 0.25], ["Si", "8f", 0, 0.1809, 0.015]]}}, "values": {"volume_Å3_per_atom": 12.17, "density_g_per_cm3": 5.06, "formation_energy_eV_per_atom": -0.514, "band_gap_eV": 0.0, "magnetic_order": "none"}, "measured": ["Measured at 293 K: a = 3.669 Å, b = 12.385 Å and c = 10.147 Å (Yanson et al., Acta Crystallographica C, 1996; COD 2005762). The relaxed volume is 5.0% smaller. In the measured cell, the relaxed fractional coordinates put every atom within 0.04 Å of its measured place."], "notes_on_the_results": {"notes": ["Relaxed Fe₃Al₂Si₄: space group Cmcm, 18 atoms in the primitive cell, 12.17 Å³ per atom, 5.06 g/cm³", "Neighbours: Fe1 has 5 Si (2 at 2.26, 1 at 2.34 and 2 at 2.40 Å), 4 Al at 2.54 Å and 2 Fe at 2.75 Å. Fe2 has 7 Si at 2.31 to 2.53 Å, 2 Fe at 2.47 and 2.75 Å and 2 Al at 2.52 and 2.60 Å. Al has 4 Fe (1 at 2.52, 2 at 2.54 and 1 at 2.60 Å), 5 Si (2 at 2.54, 2 at 2.61 and 1 at 2.80 Å) and 2 Al at 2.59 and 2.80 Å. Si1 has 6 Fe (2 at 2.26 and 4 at 2.46 Å), 3 Si (1 at 2.37 and 2 at 2.73 Å) and 2 Al at 2.80 Å. Si2 has 5 Fe (1 at 2.34 and 4 at 2.53 Å), 1 Si at 2.37 Å and 4 Al at 2.61 Å. Si3 has 4 Fe (2 at 2.31, 1 at 2.34 and 1 at 2.40 Å), 3 Si (2 at 2.49 and 1 at 2.73 Å) and 2 Al at 2.54 Å.", "Formation energy: −0.514 eV per atom, from hcp Fe (space group P6_3/mmc, antiferromagnetic in PBEsol, unlike the real metal; PBEsol puts this form 37 meV per atom lower than bcc Fe), fcc Al (space group Fm-3m) and Si (space group Fd-3m).", "Magnetism: no moments. No lower state came from starting with parallel or opposed spins.", "Band gap (PBEsol): none, so it is a metal. Its electrons could fill whole bands, but these overlap the next by at least 1.52 eV. The density of states at the Fermi level, averaged over about 0.1 eV, is 0.20 per eV per atom."]}, "run_times": {"this_calculation": ["PBEsol single point, 13 runs (18 atoms): from 14 s (180 k-points, light settings) to 38 s (144 k-points, spin-polarised, light settings) on 4 vCPUs (AMD EPYC), summing to 5.5 min.", "PBEsol single point, 7 runs (spin-polarised, light settings): from 5 s (18 atoms, 180 k-points) to 27 s (36 atoms, 96 k-points) on 16 vCPUs, summing to 75 s.", "PBEsol relaxation (18 atoms, 180 k-points, 6 steps): 15 s on 16 vCPUs (Intel Xeon).", "PBEsol single point with band energies (18 atoms, 192 k-points, bands at 187 k-points): 8 s on 16 vCPUs (AMD EPYC).", "Together these used 48 vCPU-minutes."]}}